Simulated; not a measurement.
{"material": "amorphous B₀.₉P₀.₁O₁.₆ on Si", "family": "amorphous insulators on silicon, germanium and other cubic channels", "design": {"channel": "Si", "host": "B", "guest": "P", "share": 0.1, "nitrogen": 0}, "what": "one periodic stack of amorphous B₀.₉P₀.₁O₁.₆ and Si(001), with two interfaces", "formula": "B49O102P5Si88", "method": "A stack is periodic, with two abrupt interfaces on Si(001), and has no native oxide, interlayer, hydrogen or fixed charge. The insulator has just enough extra anions to take the electrons of the faces' cut bonds. The insulator was melted and quenched between the faces by the learned potential PET-MAD, with every mass set to 25 u, under restraints that keep the channel whole, its back bonds free of anions, the anions apart and the film unpolarised. Then r²SCAN relaxed it for up to about eight steps at one k-point, with the channel's inner planes held, and lined up the two sides by the potentials at their atoms. The insulator's edges are medians over 5 cells of the glass alone, which PET-MAD quenched and r²SCAN relaxed. They are from PBE0 with 1/ε∞ of exact exchange, in one snapshot of PET-MAD's zero-point and 300 K vibrations. The channel's edges are HSE06's at r²SCAN's lattice, with the valence edge raised as spin–orbit coupling raises r²SCAN's. The code is our DFT code, but for the channel's lattice and spin–orbit shift and the glass's ε∞, which are VASP's.", "check_against_measurements": {"summary": "This method failed its check, against internal photoemission from one group on 12 channels and photoemission from seven groups on silicon. Between channels, a change in the insulator's conduction edge over the channel's valence edge was 0.68 eV off (root mean square), where 0.5 was allowed and predicting no change gives 0.70. A change of insulator was 0.69 eV off for electrons, against 0.64, and 0.87 for holes, against 0.92. Without silica, both were about twice as far off as predicting no change. Against internal photoemission, the conduction edges of insulators other than silica lay 0.5 eV too low on silicon, on average, and 0.5 eV too high on germanium. Barriers for holes were 0.7 eV too high on average, and Al₂O₃'s and HfO₂'s on silicon 0.9 to 2.3 eV too high. Nine of the alloy channels weren't compared, SiGe among them. The channel's gap, which the barrier for electrons subtracts, is unchecked, as are the density, the permittivity and the bonds.", "properties": {}}, "caveats": ["The potential feels no long-range field, and it sets where the ions near the interface end up, and so the interface's dipole. Melting eight pairs again in r²SCAN moved their mean barriers by up to 0.7 eV, and the standard errors leave that out.", "A stack has a gap if r²SCAN gives it over 0.3 eV at its one k-point. The others are averaged in, and the mean is unsound if they are the majority.", "By our own rule, a cell is partly crystallised if its cations' strongest Bragg peak is over half a perfect crystal's. Glassy ones have 0.15 to 0.4 of it, and some lie between.", "The hybrid's gaps of these glasses can miss those of real films by about 2 eV either way. Silica's is 9.9 eV against a measured 8.9 (Afanas'ev and Stesmans, 2000)."], "this_stack": {"electron_barrier_ev": 4.706, "hole_barrier_ev": 4.686, "r2scan_gap_at_one_k_point_ev": 0.457}, "mean_of_all_stacks": {"electron_barrier_ev": 4.052, "hole_barrier_ev": 5.343, "percent_with_a_gap": 70.0}, "partly_crystallised": false, "strongest_bragg_peak_of_the_cations": 0.132, "mean_atom_of_the_channel_faces": {"bonds_to_insulator_anions": 2.125, "bonds_to_insulator_cations": 0.0, "bonds_along_the_face": 0.0, "share_with_under_four_bonds": 0.0}, "largest_force_left_ev_angstrom": 0.173, "quench_ps": 13.8, "structure_from_learned_potential": {"lattice_angstrom": [[10.88, 0.0, 0.0], [0.0, 10.88, 0.0], [0.0, 0.0, 33.743]], "sites_fractional": [["Si", 0.9366, 0.9923, 0.4251], ["Si", 0.2633, 0.2647, 0.4016], ["Si", 0.0224, 0.5198, 0.3999], ["Si", 0.2263, 0.734, 0.4014], ["Si", 0.5316, 0.0111, 0.4018], ["Si", 0.7363, 0.2243, 0.3977], ["Si", 0.4806, 0.4691, 0.4063], ["Si", 0.7568, 0.7617, 0.4069], ["Si", 0.1247, 0.3723, 0.3611], ["Si", 0.3755, 0.1172, 0.3651], ["Si", 0.1299, 0.8661, 0.3567], ["Si", 0.3822, 0.6257, 0.3673], ["Si", 0.6264, 0.3751, 0.363], ["Si", 0.8876, 0.1074, 0.3642], ["Si", 0.6317, 0.8697, 0.361], ["Si", 0.8722, 0.6291, 0.3639], ["Si", 0.9997, 0.2451, 0.3231], ["Si", 0.2513, 0.0021, 0.3224], ["Si", 0.9946, 0.7476, 0.3213], ["Si", 0.2537, 0.503, 0.3236], ["Si", 0.4983, 0.2478, 0.3234], ["Si", 0.7531, 0.9984, 0.322], ["Si", 0.4998, 0.748, 0.3236], ["Si", 0.7503, 0.5019, 0.3235], ["Si", 0.125, 0.125, 0.2821], ["Si", 0.375, 0.375, 0.2821], ["Si", 0.125, 0.625, 0.2821], ["Si", 0.375, 0.875, 0.2821], ["Si", 0.625, 0.125, 0.2821], ["Si", 0.875, 0.375, 0.2821], ["Si", 0.625, 0.625, 0.2821], ["Si", 0.875, 0.875, 0.2821], ["Si", 0.0, 0.0, 0.2418], ["Si", 0.25, 0.25, 0.2418], ["Si", 0.0, 0.5, 0.2418], ["Si", 0.25, 0.75, 0.2418], ["Si", 0.5, 0.0, 0.2418], ["Si", 0.75, 0.25, 0.2418], ["Si", 0.5, 0.5, 0.2418], ["Si", 0.75, 0.75, 0.2418], ["Si", 0.125, 0.375, 0.2015], ["Si", 0.375, 0.125, 0.2015], ["Si", 0.125, 0.875, 0.2015], ["Si", 0.375, 0.625, 0.2015], ["Si", 0.625, 0.375, 0.2015], ["Si", 0.875, 0.125, 0.2015], ["Si", 0.625, 0.875, 0.2015], ["Si", 0.875, 0.625, 0.2015], ["Si", 0.0, 0.25, 0.1612], ["Si", 0.25, 0.0, 0.1612], ["Si", 0.0, 0.75, 0.1612], ["Si", 0.25, 0.5, 0.1612], ["Si", 0.5, 0.25, 0.1612], ["Si", 0.75, 0.0, 0.1612], ["Si", 0.5, 0.75, 0.1612], ["Si", 0.75, 0.5, 0.1612], ["Si", 0.125, 0.125, 0.1209], ["Si", 0.375, 0.375, 0.1209], ["Si", 0.125, 0.625, 0.1209], ["Si", 0.375, 0.875, 0.1209], ["Si", 0.625, 0.125, 0.1209], ["Si", 0.875, 0.375, 0.1209], ["Si", 0.625, 0.625, 0.1209], ["Si", 0.875, 0.875, 0.1209], ["Si", 0.9993, 0.0026, 0.0806], ["Si", 0.2575, 0.2491, 0.0783], ["Si", 0.0026, 0.4976, 0.0838], ["Si", 0.256, 0.7445, 0.0822], ["Si", 0.5086, 0.9945, 0.0803], ["Si", 0.752, 0.2414, 0.0774], ["Si", 0.499, 0.5006, 0.0774], ["Si", 0.7469, 0.7487, 0.0808], ["Si", 0.1265, 0.3829, 0.0423], ["Si", 0.3835, 0.1111, 0.038], ["Si", 0.1304, 0.8725, 0.0458], ["Si", 0.3708, 0.6283, 0.0363], ["Si", 0.6332, 0.3777, 0.0373], ["Si", 0.879, 0.1124, 0.0342], ["Si", 0.6354, 0.874, 0.0368], ["Si", 0.8778, 0.6202, 0.0452], ["Si", 0.9938, 0.2696, 0.0032], ["Si", 0.2649, 0.9698, 0.003], ["Si", 0.0045, 0.746, 0.0097], ["Si", 0.2016, 0.5404, 0.9996], ["Si", 0.5346, 0.278, 0.9842], ["Si", 0.7982, 0.9436, 0.9919], ["Si", 0.4799, 0.7795, 0.9995], ["Si", 0.7921, 0.476, 0.003], ["B", 0.5509, 0.199, 0.5059], ["O", 0.3706, 0.8755, 0.9862], ["O", 0.0873, 0.2292, 0.9673], ["O", 0.0536, 0.6096, 0.8172], ["O", 0.9602, 0.8628, 0.676], ["O", 0.2333, 0.4773, 0.9557], ["B", 0.4128, 0.4493, 0.598], ["O", 0.0573, 0.182, 0.736], ["O", 0.3369, 0.4234, 0.5671], ["B", 0.3313, 0.1272, 0.7291], ["O", 0.311, 0.1324, 0.4948], ["O", 0.5499, 0.737, 0.9581], ["O", 0.6144, 0.6935, 0.6318], ["O", 0.6817, 0.733, 0.8304], ["O", 0.1871, 0.0225, 0.9656], ["O", 0.3641, 0.6759, 0.6791], ["B", 0.0609, 0.9419, 0.8032], ["B", 0.9457, 0.6389, 0.6487], ["O", 0.0989, 0.6469, 0.9871], ["O", 0.9006, 0.3624, 0.6852], ["B", 0.7462, 0.5412, 0.7628], ["B", 0.371, 0.6256, 0.7983], ["O", 0.4636, 0.5864, 0.7732], ["P", 0.7215, 0.2682, 0.9111], ["O", 0.9074, 0.838, 0.9862], ["O", 0.2114, 0.1657, 0.9072], ["O", 0.297, 0.0641, 0.7621], ["O", 0.7368, 0.002, 0.7619], ["P", 0.4078, 0.7878, 0.6994], ["B", 0.1231, 0.1299, 0.7056], ["B", 0.9673, 0.9831, 0.6868], ["O", 0.8504, 0.8712, 0.4243], ["O", 0.1967, 0.2219, 0.4425], ["B", 0.3478, 0.001, 0.5943], ["B", 0.5199, 0.1818, 0.6907], ["O", 0.1238, 0.4122, 0.8118], ["B", 0.0174, 0.7272, 0.8131], ["B", 0.0277, 0.3138, 0.5052], ["O", 0.41, 0.1173, 0.8205], ["O", 0.3711, 0.3649, 0.4102], ["O", 0.5931, 0.9034, 0.6354], ["O", 0.6121, 0.5867, 0.9091], ["O", 0.0945, 0.8174, 0.6012], ["O", 0.7965, 0.582, 0.7966], ["O", 0.9765, 0.1779, 0.8669], ["O", 0.4757, 0.1718, 0.5376], ["B", 0.4901, 0.4, 0.4814], ["O", 0.2606, 0.5737, 0.7945], ["O", 0.2457, 0.1551, 0.7009], ["O", 0.9874, 0.4669, 0.4438], ["B", 0.8712, 0.7874, 0.6923], ["O", 0.0905, 0.8397, 0.4977], ["O", 0.253, 0.7106, 0.5708], ["O", 0.5851, 0.9125, 0.5122], ["O", 0.5272, 0.2942, 0.828], ["B", 0.0164, 0.5168, 0.4802], ["P", 0.1273, 0.1223, 0.9378], ["O", 0.8356, 0.0154, 0.8845], ["O", 0.5109, 0.7563, 0.7316], ["B", 0.5243, 0.3843, 0.6548], ["O", 0.6041, 0.1076, 0.4847], ["B", 0.1955, 0.3112, 0.8148], ["P", 0.0949, 0.4819, 0.691], ["O", 0.891, 0.3715, 0.9886], ["O", 0.0926, 0.8196, 0.8016], ["O", 0.6573, 0.6, 0.7421], ["B", 0.5615, 0.5819, 0.6279], ["B", 0.3607, 0.0323, 0.7957], ["O", 0.1256, 0.2361, 0.5087], ["O", 0.6291, 0.1236, 0.4061], ["B", 0.7977, 0.955, 0.7299], ["O", 0.591, 0.4911, 0.6542], ["B", 0.6404, 0.8186, 0.8571], ["B", 0.3418, 0.7008, 0.5429], ["O", 0.5282, 0.8717, 0.8504], ["O", 0.3023, 0.0555, 0.5605], ["O", 0.9124, 0.2723, 0.4973], ["B", 0.5643, 0.9878, 0.4812], ["B", 0.1337, 0.8621, 0.4602], ["B", 0.0377, 0.7317, 0.5107], ["O", 0.8967, 0.7575, 0.8228], ["O", 0.7388, 0.5349, 0.9618], ["O", 0.4786, 0.558, 0.5977], ["O", 0.435, 0.562, 0.9491], ["O", 0.1319, 0.6198, 0.407], ["B", 0.0049, 0.74, 0.5866], ["B", 0.5286, 0.8365, 0.5382], ["B", 0.3613, 0.1224, 0.5325], ["B", 0.9178, 0.1093, 0.8969], ["O", 0.2339, 0.8012, 0.445], ["O", 0.4116, 0.7987, 0.5312], ["B", 0.0646, 0.1312, 0.8428], ["B", 0.5443, 0.6455, 0.7498], ["O", 0.6824, 0.1571, 0.8062], ["B", 0.1484, 0.5345, 0.8071], ["B", 0.8679, 0.2086, 0.4657], ["O", 0.5686, 0.0854, 0.67], ["B", 0.5952, 0.801, 0.6119], ["O", 0.4516, 0.1585, 0.7238], ["O", 0.5528, 0.2993, 0.6823], ["O", 0.8687, 0.6691, 0.6798], ["O", 0.0461, 0.4383, 0.5103], ["O", 0.5758, 0.3159, 0.4931], ["B", 0.434, 0.8312, 0.8265], ["P", 0.3595, 0.4432, 0.9365], ["B", 0.7638, 0.9443, 0.9074], ["O", 0.0738, 0.0046, 0.8376], ["B", 0.9831, 0.1148, 0.7601], ["O", 0.9897, 0.7167, 0.5472], ["B", 0.6992, 0.5117, 0.9245], ["O", 0.3209, 0.3204, 0.8102], ["O", 0.0047, 0.0591, 0.9264], ["O", 0.5103, 0.9529, 0.4462], ["O", 0.077, 0.9479, 0.436], ["O", 0.7473, 0.9687, 0.9479], ["B", 0.2156, 0.8105, 0.5926], ["O", 0.6808, 0.6801, 0.435], ["O", 0.0634, 0.5478, 0.728], ["O", 0.7019, 0.848, 0.8911], ["O", 0.7364, 0.4085, 0.9032], ["O", 0.0711, 0.0486, 0.6796], ["O", 0.8797, 0.1651, 0.7773], ["O", 0.6674, 0.2104, 0.874], ["O", 0.7924, 0.4313, 0.7475], ["O", 0.0174, 0.9951, 0.7691], ["B", 0.5333, 0.6325, 0.9376], ["B", 0.7927, 0.6918, 0.817], ["B", 0.847, 0.3982, 0.7152], ["O", 0.1442, 0.1987, 0.8208], ["O", 0.9236, 0.6876, 0.612], ["O", 0.5898, 0.8046, 0.5718], ["O", 0.8695, 0.0334, 0.7074], ["O", 0.0414, 0.5586, 0.6527], ["B", 0.3495, 0.4737, 0.53], ["O", 0.3509, 0.5953, 0.5214], ["O", 0.8972, 0.087, 0.46], ["O", 0.298, 0.8939, 0.6073], ["B", 0.7691, 0.1075, 0.7819], ["O", 0.4009, 0.7105, 0.8268], ["O", 0.5195, 0.4827, 0.4525], ["B", 0.2119, 0.1979, 0.4823], ["O", 0.628, 0.2548, 0.946], ["O", 0.3694, 0.9097, 0.803], ["B", 0.533, 0.0127, 0.6394], ["O", 0.8405, 0.2081, 0.9221], ["O", 0.4433, 0.0526, 0.6141], ["O", 0.0256, 0.6408, 0.4829], ["O", 0.7967, 0.2709, 0.4393], ["B", 0.4143, 0.2439, 0.8192], ["O", 0.4845, 0.1517, 0.0027], ["O", 0.3756, 0.3961, 0.499], ["O", 0.4113, 0.3436, 0.9662], ["O", 0.3627, 0.4121, 0.8948], ["O", 0.4306, 0.3657, 0.6277], ["B", 0.6262, 0.2216, 0.8343], ["O", 0.7927, 0.8323, 0.7209]]}, "structure_after_r2scan": {"lattice_angstrom": [[10.88, 0.0, 0.0], [0.0, 10.88, 0.0], [0.0, 0.0, 33.743]], "sites_fractional": [["Si", 0.9201, 0.988, 0.4237], ["Si", 0.2596, 0.2715, 0.4003], ["Si", 0.0199, 0.5192, 0.3999], ["Si", 0.2219, 0.7328, 0.4029], ["Si", 0.5292, 0.0138, 0.4014], ["Si", 0.7329, 0.2256, 0.3974], ["Si", 0.478, 0.4732, 0.4077], ["Si", 0.746, 0.7577, 0.4032], ["Si", 0.1218, 0.3753, 0.3602], ["Si", 0.373, 0.1207, 0.3664], ["Si", 0.1337, 0.8633, 0.3562], ["Si", 0.3808, 0.6278, 0.3675], ["Si", 0.6241, 0.3791, 0.3639], ["Si", 0.8826, 0.1073, 0.3634], ["Si", 0.6256, 0.8733, 0.36], ["Si", 0.872, 0.6288, 0.3642], ["Si", 0.9986, 0.2445, 0.3229], ["Si", 0.2524, 0.0043, 0.3226], ["Si", 0.9934, 0.7469, 0.3216], ["Si", 0.2529, 0.5045, 0.3233], ["Si", 0.4984, 0.2486, 0.3238], ["Si", 0.7502, 0.998, 0.3213], ["Si", 0.498, 0.7484, 0.3229], ["Si", 0.7505, 0.5021, 0.3233], ["Si", 0.125, 0.125, 0.2821], ["Si", 0.375, 0.375, 0.2821], ["Si", 0.125, 0.625, 0.2821], ["Si", 0.375, 0.875, 0.2821], ["Si", 0.625, 0.125, 0.2821], ["Si", 0.875, 0.375, 0.2821], ["Si", 0.625, 0.625, 0.2821], ["Si", 0.875, 0.875, 0.2821], ["Si", 0.0, 0.0, 0.2418], ["Si", 0.25, 0.25, 0.2418], ["Si", 0.0, 0.5, 0.2418], ["Si", 0.25, 0.75, 0.2418], ["Si", 0.5, 0.0, 0.2418], ["Si", 0.75, 0.25, 0.2418], ["Si", 0.5, 0.5, 0.2418], ["Si", 0.75, 0.75, 0.2418], ["Si", 0.125, 0.375, 0.2015], ["Si", 0.375, 0.125, 0.2015], ["Si", 0.125, 0.875, 0.2015], ["Si", 0.375, 0.625, 0.2015], ["Si", 0.625, 0.375, 0.2015], ["Si", 0.875, 0.125, 0.2015], ["Si", 0.625, 0.875, 0.2015], ["Si", 0.875, 0.625, 0.2015], ["Si", 0.0, 0.25, 0.1612], ["Si", 0.25, 0.0, 0.1612], ["Si", 0.0, 0.75, 0.1612], ["Si", 0.25, 0.5, 0.1612], ["Si", 0.5, 0.25, 0.1612], ["Si", 0.75, 0.0, 0.1612], ["Si", 0.5, 0.75, 0.1612], ["Si", 0.75, 0.5, 0.1612], ["Si", 0.125, 0.125, 0.1209], ["Si", 0.375, 0.375, 0.1209], ["Si", 0.125, 0.625, 0.1209], ["Si", 0.375, 0.875, 0.1209], ["Si", 0.625, 0.125, 0.1209], ["Si", 0.875, 0.375, 0.1209], ["Si", 0.625, 0.625, 0.1209], ["Si", 0.875, 0.875, 0.1209], ["Si", 0.9985, 0.0038, 0.081], ["Si", 0.2515, 0.2533, 0.0794], ["Si", 0.9982, 0.5013, 0.0841], ["Si", 0.255, 0.7449, 0.0826], ["Si", 0.5043, 0.0038, 0.0783], ["Si", 0.7533, 0.2402, 0.0783], ["Si", 0.4982, 0.5015, 0.0782], ["Si", 0.7434, 0.7519, 0.081], ["Si", 0.1215, 0.3859, 0.043], ["Si", 0.3694, 0.1238, 0.0373], ["Si", 0.1273, 0.8716, 0.047], ["Si", 0.3689, 0.6279, 0.0366], ["Si", 0.6334, 0.3764, 0.0399], ["Si", 0.8788, 0.1142, 0.0342], ["Si", 0.631, 0.8765, 0.0365], ["Si", 0.8726, 0.623, 0.0452], ["Si", 0.9895, 0.2748, 0.0032], ["Si", 0.2577, 0.9726, 0.0046], ["Si", 0.0018, 0.7472, 0.0103], ["Si", 0.1977, 0.5425, 0.0012], ["Si", 0.5265, 0.3011, 0.9856], ["Si", 0.7967, 0.9452, 0.9933], ["Si", 0.4721, 0.7826, 0.9999], ["Si", 0.7862, 0.4781, 0.0038], ["B", 0.5444, 0.1924, 0.5016], ["O", 0.365, 0.8814, 0.987], ["O", 0.0838, 0.2338, 0.9674], ["O", 0.0044, 0.6141, 0.8256], ["O", 0.93, 0.8884, 0.6749], ["O", 0.2308, 0.4705, 0.959], ["B", 0.4117, 0.5184, 0.6066], ["O", 0.045, 0.1898, 0.7402], ["O", 0.3381, 0.4931, 0.5753], ["B", 0.3153, 0.1592, 0.7272], ["O", 0.3016, 0.1599, 0.4912], ["O", 0.5363, 0.7354, 0.9584], ["O", 0.6115, 0.7624, 0.6398], ["O", 0.6421, 0.7707, 0.8293], ["O", 0.1707, 0.0207, 0.9684], ["O", 0.3341, 0.7086, 0.6748], ["B", 0.0456, 0.9468, 0.8089], ["B", 0.9238, 0.6568, 0.6498], ["O", 0.0972, 0.6491, 0.9876], ["O", 0.8708, 0.4005, 0.6924], ["B", 0.6826, 0.5821, 0.763], ["B", 0.3195, 0.6677, 0.8143], ["O", 0.3798, 0.6419, 0.7796], ["P", 0.7047, 0.2734, 0.9132], ["O", 0.9058, 0.8402, 0.9867], ["O", 0.1971, 0.1514, 0.9072], ["O", 0.2921, 0.0871, 0.7593], ["O", 0.7259, 0.0159, 0.768], ["P", 0.3646, 0.8235, 0.6958], ["B", 0.1039, 0.1472, 0.7071], ["B", 0.9427, 0.0059, 0.6883], ["O", 0.8313, 0.8689, 0.4245], ["O", 0.1786, 0.2329, 0.4393], ["B", 0.3151, 0.0308, 0.5921], ["B", 0.4994, 0.2439, 0.6898], ["O", 0.097, 0.4211, 0.8249], ["B", 0.979, 0.7354, 0.8206], ["B", 0.0057, 0.3217, 0.5055], ["O", 0.3972, 0.147, 0.8187], ["O", 0.3664, 0.3701, 0.412], ["O", 0.577, 0.9714, 0.6344], ["O", 0.5937, 0.5858, 0.9104], ["O", 0.0712, 0.8228, 0.599], ["O", 0.7552, 0.6263, 0.7919], ["O", 0.9667, 0.1858, 0.8709], ["O", 0.4691, 0.1672, 0.5336], ["B", 0.4907, 0.4112, 0.4842], ["O", 0.2224, 0.5994, 0.8246], ["O", 0.224, 0.1781, 0.7001], ["O", 0.9799, 0.4662, 0.4433], ["B", 0.8482, 0.8092, 0.6931], ["O", 0.0657, 0.8436, 0.4957], ["O", 0.2382, 0.7566, 0.5612], ["O", 0.6012, 0.8898, 0.5071], ["O", 0.5146, 0.3199, 0.83], ["B", 0.9916, 0.5216, 0.48], ["P", 0.1145, 0.1199, 0.9396], ["O", 0.8216, 0.0239, 0.8861], ["O", 0.4445, 0.7954, 0.7344], ["B", 0.5201, 0.4522, 0.6636], ["O", 0.6124, 0.0976, 0.4871], ["B", 0.1787, 0.3265, 0.8232], ["P", 0.0667, 0.505, 0.696], ["O", 0.887, 0.3766, 0.9882], ["O", 0.0626, 0.8211, 0.8095], ["O", 0.576, 0.6303, 0.7504], ["B", 0.562, 0.6485, 0.6364], ["B", 0.3414, 0.062, 0.7956], ["O", 0.115, 0.2599, 0.5059], ["O", 0.6271, 0.1254, 0.4072], ["B", 0.7826, 0.9712, 0.7349], ["O", 0.5893, 0.5581, 0.6633], ["B", 0.6095, 0.8537, 0.8581], ["B", 0.3536, 0.7493, 0.5456], ["O", 0.502, 0.9169, 0.8532], ["O", 0.2794, 0.0806, 0.5563], ["O", 0.8978, 0.2615, 0.4995], ["B", 0.5748, 0.9785, 0.4802], ["B", 0.1157, 0.8611, 0.4588], ["B", 0.0111, 0.7373, 0.5093], ["O", 0.8603, 0.776, 0.8287], ["O", 0.7263, 0.5411, 0.9639], ["O", 0.4818, 0.6244, 0.6057], ["O", 0.3869, 0.6035, 0.9311], ["O", 0.1305, 0.6169, 0.4088], ["B", 0.9809, 0.7465, 0.5851], ["B", 0.5555, 0.8634, 0.5435], ["B", 0.3482, 0.1388, 0.5287], ["B", 0.9037, 0.1166, 0.8999], ["O", 0.2213, 0.8016, 0.4465], ["O", 0.4306, 0.8472, 0.5482], ["B", 0.0575, 0.139, 0.848], ["B", 0.468, 0.6875, 0.756], ["O", 0.6713, 0.1857, 0.807], ["B", 0.1105, 0.5462, 0.8238], ["B", 0.8593, 0.2025, 0.4661], ["O", 0.5389, 0.1635, 0.6619], ["B", 0.6017, 0.8634, 0.6158], ["O", 0.4291, 0.2074, 0.7211], ["O", 0.5452, 0.3618, 0.6898], ["O", 0.8466, 0.6912, 0.6805], ["O", 0.006, 0.447, 0.512], ["O", 0.5562, 0.3033, 0.4832], ["B", 0.4006, 0.873, 0.8335], ["P", 0.353, 0.4621, 0.935], ["B", 0.7484, 0.9544, 0.9091], ["O", 0.0639, 0.0124, 0.8423], ["B", 0.9759, 0.1215, 0.7655], ["O", 0.9628, 0.7229, 0.5459], ["B", 0.6823, 0.5166, 0.9274], ["O", 0.3018, 0.3476, 0.8161], ["O", 0.9869, 0.0638, 0.9302], ["O", 0.5128, 0.9526, 0.4457], ["O", 0.0616, 0.9407, 0.4321], ["O", 0.7402, 0.9705, 0.95], ["B", 0.1894, 0.8387, 0.5878], ["O", 0.6645, 0.6671, 0.4271], ["O", 0.0476, 0.5821, 0.7315], ["O", 0.6742, 0.8683, 0.8922], ["O", 0.7213, 0.4132, 0.9065], ["O", 0.0467, 0.0706, 0.6805], ["O", 0.8748, 0.1722, 0.784], ["O", 0.648, 0.2202, 0.8756], ["O", 0.7246, 0.4747, 0.7449], ["O", 0.0112, 0.0018, 0.7739], ["B", 0.5071, 0.6455, 0.9329], ["B", 0.7527, 0.7252, 0.8171], ["B", 0.7985, 0.4388, 0.7175], ["O", 0.138, 0.2079, 0.8262], ["O", 0.9017, 0.6963, 0.612], ["O", 0.6282, 0.8584, 0.5761], ["O", 0.8514, 0.0526, 0.7125], ["O", 0.0198, 0.5779, 0.6562], ["B", 0.3758, 0.5261, 0.5378], ["O", 0.3872, 0.6445, 0.5256], ["O", 0.8883, 0.0815, 0.4598], ["O", 0.2567, 0.9293, 0.6056], ["B", 0.76, 0.1237, 0.7868], ["O", 0.3662, 0.754, 0.8398], ["O", 0.5066, 0.4944, 0.4544], ["B", 0.197, 0.2169, 0.4792], ["O", 0.6131, 0.2536, 0.948], ["O", 0.3331, 0.9425, 0.808], ["B", 0.5035, 0.0726, 0.6367], ["O", 0.8239, 0.213, 0.9237], ["O", 0.4011, 0.0886, 0.6145], ["O", 0.9977, 0.6462, 0.4815], ["O", 0.7953, 0.2698, 0.4389], ["B", 0.4001, 0.2727, 0.8212], ["O", 0.4352, 0.1915, 0.998], ["O", 0.4105, 0.4299, 0.5145], ["O", 0.4515, 0.4203, 0.9678], ["O", 0.3526, 0.3881, 0.8995], ["O", 0.425, 0.4365, 0.637], ["B", 0.6111, 0.2429, 0.8359], ["O", 0.7764, 0.8495, 0.7244]]}, "definitions": "The barrier for holes is the channel's valence edge less the insulator's, and that for electrons is the insulator's conduction edge less the channel's. By our own rule, the glass's valence edge passes over one filled level for every 20 anions, which in oxides usually puts it 0.2 to 0.7 eV under the highest, and with nitrogen can put it further. Its conduction edge passes over up to as many empty levels that are spread over fewer than ten atoms.", "run_times": ["r²SCAN and HSE06 on the channel's crystal in our DFT code (8 atoms): 26 s on 16 vCPUs (Intel Xeon).", "melt, quench and vibrations of the glass with PET-MAD, 6 runs (130 atoms): 2,866 to 3,003 s each on 4 vCPUs (AMD EPYC).", "r²SCAN relaxation of the glass in our DFT code, with no result: 2,467 s on 16 vCPUs (Intel Xeon).", "r²SCAN relaxation of the glass in our DFT code, 5 runs (130 atoms): 525 to 730 s each on 16 vCPUs (AMD EPYC, Intel Xeon).", "levels of the glass in our DFT code, once with HSE06 and twice with dielectric-dependent PBE0, 5 runs (130 atoms): 299 to 601 s each on 16 vCPUs (AMD EPYC, Intel Xeon).", "melt and quench of the insulator on the channel with PET-MAD, 10 runs (244 atoms): 558 to 1,752 s each on 16 vCPUs (AMD EPYC, Intel Xeon).", "r²SCAN relaxation of the stack in our DFT code, 10 runs (244 atoms): 106 to 374 s each on 16 vCPUs (AMD EPYC, Intel Xeon)."]}